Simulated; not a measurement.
{"formula": "V2Pd3", "space_group": "Cmcm", "property": "altermagnetism and spin splitting", "method": {"name": "r²SCAN", "program": "dft", "known_error": "Its classing of a given order agreed with a second analysis for all 137 antiferromagnets in our tests, so it is as sure as the calculated order and structure."}, "notes": ["The remaining notes are on the crystal's structure and ground state.", "r²SCAN can give a metal moments that are too large, or that the real one lacks, and can choose the wrong order.", "r²SCAN's large moments on V made several metals' volumes over 5% too large in our tests."], "values": {"is_altermagnet": false, "largest_spin_moment_within_a_sphere_μB": 1.58, "best_other_order_less_best_altermagnet_meV_per_magnetic_atom": -67}, "structure": {"cell": {"a": 13.839, "b": 4.7, "c": 4.45}, "sites": [["V", "8g", 0.1014, 0.1839, 0.25], ["Pd", "4c", 0, 0.6768, 0.25], ["Pd", "8g", 0.1965, 0.6795, 0.25]], "relaxed_in": "r²SCAN", "starting_structure": "a calculated one from the Alexandria database"}, "ground_state": {"method": "r²SCAN", "program": "dft", "energy_above_hull_meV_per_atom": 33, "magnetic_order": "antiferromagnetic"}, "notes_on_the_results": {"notes": ["In the calculated order, spins are parallel out to 2.81 Å, and opposed in all of the V–V pairs at 3.71 Å and in none at 3.98 Å. The real crystal's pattern can be another.", "It isn't an altermagnet, since a translation takes one spin's atoms to the other's, which makes the two spins' bands the same at every k-point. Of the orders that were searched, the best altermagnet lies 67 meV per V higher. That compares the best order of each sort on the structure and k-points of the search's rougher runs, and so leaves out what each gains by relaxing."]}}